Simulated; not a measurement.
{"formula": "C13H16N2O3Pd", "space_group": "P-1", "property": "orbital make-up of the electronic states", "method": {"name": "r²SCAN+rVV10, with Löwdin's projections of the states", "program": "our DFT code", "known_error": "In our tests on 61 crystals, our DFT code and VASP agreed within 0.05 eV on a centre and 1 point on a share nine times in ten, but another choice of orbitals often changes a share by 10 to 60% of itself, and typically moves a centre by 0.1 eV, or by 0.3 for an early metal's d and 0.7 for a metal's p."}, "notes": ["Our DFT code projects the states on free atoms' orbitals, made orthogonal by Löwdin's method, and our own script averages over energy, so counts and shares are approximate.", "A shell's centre is the mean energy of the middle 80% of its filled states, over all its element's atoms, and its marks are the means around their 10% and 90% points. Its count includes its share of the bonds, so a formally empty shell has one too.", "What a shell has below the lowest energy that is counted, as in the 2s bands of N, O and F, is left out, so its count can be short.", "Energies are from the valence-band top, and states are counted down to −12 eV. A shell may have gaps between its marks, so its centre is a mean and needn't be a level. Weight in a distant band can pull a mark far out, and the centre too.", "The shares of the highest filled and the lowest empty state are means over any states that are degenerate with them. Those within 0.3 eV can differ, since a flatter band nearby can outweigh that state.", "The rest of the states lies in shells that aren't named, such as most elements' outer s, or in no orbital, as between the atoms. Most metals' empty p shells aren't projected on, so their neighbours' counts and shares take in part of that weight.", "The remaining notes are on the crystal's structure and ground state.", "In a crystal of molecules, the gap in r²SCAN+rVV10 was typically 35 to 45% narrower than by G₀W₀ in our tests."], "values": {"filled_shells": {"N 2p": {"electrons_per_atom": 3.6, "centre_eV": -5.58, "lower_mark_eV": -9.8, "upper_mark_eV": -2.5}, "H 1s": {"electrons_per_atom": 0.6, "centre_eV": -5.78, "lower_mark_eV": -9.1, "upper_mark_eV": -3.6}, "Pd 4d": {"electrons_per_atom": 8.7, "centre_eV": -1.66, "lower_mark_eV": -5.5, "upper_mark_eV": -0.4}, "C 2p": {"electrons_per_atom": 2.7, "centre_eV": -5.29, "lower_mark_eV": -8.6, "upper_mark_eV": -1.7}, "O 2p": {"electrons_per_atom": 4.7, "centre_eV": -4.1, "lower_mark_eV": -8.2, "upper_mark_eV": -1.1}}, "shares_within_0.3_eV_of_the_valence_band_top_percent": {"C 2p": 49, "Pd 4d": 25, "N 2p": 12, "O 2p": 11, "H 1s": 2, "the rest": 2}, "shares_within_0.3_eV_of_the_conduction_band_bottom_percent": {"Pd 4d": 37, "C 2p": 25, "O 2p": 16, "H 1s": 3, "N 2p": 2, "the rest": 17}, "shares_of_the_highest_filled_state_percent": {"C 2p": 45, "Pd 4d": 27, "O 2p": 13, "N 2p": 12, "H 1s": 2, "the rest": 2}, "shares_of_the_lowest_empty_state_percent": {"Pd 4d": 35, "C 2p": 26, "O 2p": 14, "H 1s": 5, "N 2p": 3, "the rest": 17}}, "structure": {"cell": {"a": 7.549, "b": 8.773, "c": 10.55, "alpha": 85.49, "beta": 107.75, "gamma": 109.1}, "sites": [["N", "2i", 0.2003, 0.0539, 0.1725], ["N", "2i", 0.2358, 0.4634, 0.4683], ["H", "2i", 0.0451, 0.618, 0.8542], ["H", "2i", 0.0711, 0.2699, 0.9816], ["H", "2i", -0.0049, 0.3062, 0.5921], ["H", "2i", 0.1126, 0.2837, 0.8235], ["H", "2i", 0.0828, 0.141, 0.5898], ["H", "2i", 0.1322, 0.8495, 0.5327], ["H", "2i", 0.0984, 0.6787, 0.1616], ["H", "2i", 0.2123, 0.5499, 0.988], ["H", "2i", 0.2075, 0.9856, 0.7737], ["H", "2i", 0.2378, 0.5109, 0.5551], ["H", "2i", 0.2592, 0.7564, 0.9608], ["H", "2i", 0.3466, 0.1092, 0.9189], ["H", "2i", 0.3799, 0.7636, 0.5211], ["H", "2i", 0.44, -0.0256, 0.8642], ["H", "2i", 0.4491, 0.0215, 0.6076], ["H", "2i", 0.4753, 0.3818, 0.869], ["Pd", "2i", 0.3115, 0.2986, 0.2327], ["C", "2i", 0.0005, 0.7513, 0.1257], ["C", "2i", 0.0114, 0.2229, 0.5286], ["C", "2i", 0.1116, 0.9193, 0.1518], ["C", "2i", 0.129, 0.3102, 0.4387], ["C", "2i", 0.1984, 0.6386, 0.9102], ["C", "2i", 0.3159, 0.6327, 0.8185], ["C", "2i", 0.3555, 0.058, 0.8308], ["C", "2i", 0.3448, 0.5715, 0.3932], ["C", "2i", 0.3903, 0.526, 0.2857], ["C", "2i", 0.4099, 0.7339, 0.4336], ["C", "2i", 0.4527, 0.1875, 0.7493], ["C", "2i", 0.4918, 0.1472, 0.6374], ["C", "2i", 0.4916, 0.6495, 0.2167], ["O", "2i", 0.1208, 0.2327, 0.3405], ["O", "2i", 0.2329, 0.6032, 0.6978], ["O", "2i", 0.5003, 0.6614, 0.8775]], "relaxed_in": "r²SCAN+rVV10", "starting_structure": "a measured one from the Crystallography Open Database"}, "ground_state": {"method": "r²SCAN+rVV10", "program": "our DFT code", "energy_above_hull_meV_per_atom": 173, "magnetic_order": "none"}, "notes_on_the_results": {"notes": ["The remaining notes are on the crystal's structure and ground state.", "Its volume ends 9% smaller and its cell's b ends 7% shorter than in the measured structure from which it began. The calculation leaves out thermal and zero-point expansion."]}, "run_times": {"this_property": ["Our DFT code, r²SCAN+rVV10 single point with density of states (70 atoms, 36 k-points, 336-point k-mesh for the density of states): 2.0 min on 16 vCPUs (AMD EPYC)."]}}